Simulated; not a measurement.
{"formula": "Na3VO4·3H2O", "space_group": "R3", "property": "point defect", "of": {"defect": "V vacancy"}, "method": {"name": "r²SCAN supercell at one k-point, searched from several starting structures in PBEsol, corrected for its size, and set against HSE06's band edges", "program": "VASP 6.6.1, with our DFT code for the band edges and the permittivity, and pydefect 0.10.1 for the correction"}, "notes": ["Charges from +1 to −5 were calculated, in a supercell of 102 atoms whose images lie 10.1 Å apart. There, at one mean-value k-point, away from Γ, VASP relaxed 25 defect structures with PBEsol, and then, with r²SCAN, the best at each charge that the defect held. A relaxation stops, often at its first step in the second functional, once it is predicted to gain under 4 meV more in the first or 8 meV in the second, and that gain is counted. One that runs out of steps may have up to 50 meV left. The size correction (after Kumagai and Oba) uses a static permittivity of 6.6 to 6.9 by axis.", "Only the nearest neighbours are listed, so longer bonds may be left out.", "The remaining notes are on the crystal's structure and ground state.", "In a chromate or an alkali metal's vanadate, the gap in r²SCAN can be too wide, as four were by 15 to 23% in our tests."], "caution": "Some of these results are doubtful; see the notes after them.", "values": {"stable_charges": null, "transition_levels": null, "formation_energy_with_fermi_level_at_valence_band_top_eV": null, "formation_energy_with_fermi_level_in_mid_gap_eV": null}, "structure": {"cell": {"a": 8.438, "c": 7.711}, "sites": [["Na", "9b", 0.0188, 0.2317, 0], ["V", "3a", 0, 0, 0.5888], ["O", "3a", 0, 0, 0.8089], ["O", "9b", 0.0831, 0.2171, 0.5048], ["O", "9b", 0.1243, 0.6891, 0.8624], ["H", "9b", 0.0145, 0.6748, 0.1863], ["H", "9b", 0.0371, 0.8336, 0.3049]], "relaxed_in": "r²SCAN", "starting_structure": "a calculated one from the Materials Project"}, "ground_state": {"method": "r²SCAN", "program": "our DFT code", "energy_above_hull_meV_per_atom": 0, "magnetic_order": "none"}, "notes_on_the_results": {"notes": ["The band edges are HSE06's, by our DFT code, 5.7 eV apart. Aligned by the mean electrostatic potential, HSE06's valence-band top lies 0.72 eV below r²SCAN's, and its conduction-band bottom 0.59 eV above r²SCAN's, whose gap is 4.40 eV with the supercell's settings. Unless it is said below, a deep level stays put while those edges move, so its depth changes by that edge's shift.", "The defect's levels aren't settled, since at a charge of 0, −3 and −5 a run didn't finish or didn't settle.", "The study goes on without counting those runs of the defect, so none of the numbers below is settled. That leaves no calculated state at a charge of 0 and −5, though one there may be stable. It may lie far lower, so any formation energy below may be far too high, and any charge beyond those that were calculated is a guess. As the Fermi level rises through the gap, the defect's charge goes from +1 to −1, then −2, then −3. (+1/−1) isn't settled: at a charge of 0, a state that holds its hole may be missing. Whatever that state's energy, the charges +1 and −1 cross 2.58 eV above the valence-band top and 3.13 eV below the conduction-band bottom, so the acceptor level is at least that deep. The charge of +1 may not be stable at all, since the state at a charge of 0 may lie lower. (−1/−2) lies 3.72 eV above the valence-band top and 1.98 eV below the conduction-band bottom. (−2/−3) lies 4.76 eV above the valence-band top and 0.94 eV below the conduction-band bottom.", "At a charge of −3, one O atom nearby moves 3.0 Å, into the empty site, and then has 1 H at 1.03 Å. At a charge of −2, with one unpaired electron and 97% of the atoms' spin on two O, one O atom nearby moves 3.3 Å, into the empty site, and then has 1 O at 1.34 Å and 1 H at 1.62 Å. At a charge of −1, one O atom nearby moves 1.8 Å, into the empty site, and then has 2 O at 1.46 Å. At a charge of +1, one O atom nearby moves 1.7 Å, into the empty site, and then has 2 O at 1.44 Å, while one other O atom moves 1.3 Å towards the site, and 4 atoms have between them formed 3 O–O bonds of 1.43 to 1.46 Å.", "Formation energy, not settled: 4.78 eV with the Fermi level in mid-gap (2.48 eV at the valence-band top and −1.00 eV at the conduction-band bottom), under the conditions of growth that favour the defect most, with a chemical potential, counted from the element at 0 K, of −7.75 eV for V, in equilibrium with O₂ gas at 1000 K and 1 bar, solid NaOH·H₂O from the Materials Project and solid Na₄VO₄(OH) from the Materials Project. Under the conditions that favour it least, it costs 2.88 eV more. Where the energy is below zero, the defect would form until it had moved the Fermi level.", "At a charge of −2 the defect can capture a hole from the valence-band top, which frees 3.72 eV. Its luminescence isn't settled, since its levels aren't, so these numbers are only for information. The atoms then rearrange, by 13.4 amu^½ Å in mass-weighted distance, and give 2.41 eV to phonons, so the emission peaks at 1.31 eV. Of that relaxation, 0.45 eV is the correction for the cell's size, mostly for the ions' polarisation beyond it. The motion and its forces are only those within the cell. An atom moves by 1.5 Å or more, so that distance is too long if a like site lies nearer. By the forces that set off that motion, the phonons' mean energy is 45 meV, and so the Huang–Rhys factor is 53. That makes the band 0.78 eV wide at half its height in the cold, and 0.93 eV at 300 K. The two states' parabolas cross 0.18 eV up, which is the classical barrier to capture without light. Any error in HSE06's gap passes into these energies.", "At a charge of +1, 0, −1, −2, −3 and −5 at least one starting structure didn't settle, or rearranged the whole cell, and is left out. At a charge of −3 or above, the vacancy's holes can bond the anions around it in many ways. So further starting structures brought those anions together, or moved one towards the empty site. The most promising new structures, if any, were also relaxed in r²SCAN, and count where it finds them clearly lower. A still lower one isn't ruled out.", "These further numbers aren't settled. With a calculated band mass of 5.9 free-electron masses, a hydrogen-like model would bind the hole at a charge of 0 by roughly 1.8 eV, though it doesn't hold for so tight an orbit."], "on_the_method": {"known_error": "This sort of defect wasn't checked systematically, but donors' levels deeper than 0.1 eV were 0.4 eV from measured ones on average, and anion vacancies' 0.6 eV; formation energies were 0.5 eV off for Schottky and Frenkel pairs, nearly all in halides, and a like calculation of neutral oxygen vacancies was 0.8 eV off."}}, "run_times": {"this_property": ["Our DFT code, r²SCAN single point (17 atoms, 4×4×4 k-mesh): 8 s on 4 vCPUs (Intel Xeon).", "Our DFT code, HSE06 single point with band energies (17 atoms, 54 k-points, bands at 3 k-points): 36 s on 16 vCPUs (Intel Xeon).", "Our DFT code, r²SCAN single point with band energies (17 atoms, 128 k-points, bands at 4 k-points): 10 s on 4 vCPUs (Intel Xeon).", "Our DFT code, r²SCAN DFPT Γ-point phonons, permittivity and Born charges with their ground state (17 atoms, 4×4×4 k-mesh, further k-points of its own for the field's response): 22 s on 16 vCPUs (AMD EPYC).", "pydefect, finite-size charge corrections, 29 runs: 2 to 4 s each on 4 vCPUs, summing to 78 s.", "Its runs, timed or not, include those on the perfect crystal, and any on an element, but not those behind its hull of competing phases."]}}